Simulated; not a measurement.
{"formula": "YNbO4", "space_group": "C2/c", "property": "point defect", "of": {"defect": "O vacancy", "site": ["O", "8f", 0.2469, 0.4675, 0.2017]}, "method": {"name": "HSE06 supercell at one k-point, with the atoms held where r²SCAN left them after a search in PBEsol, and corrected for its size", "program": "VASP 6.6.1, with our DFT code for the band gap and the permittivities, and pydefect 0.10.1 for the correction", "known_error": "Seven anion vacancies' levels were 0.5 eV from measured ones on average."}, "notes": ["Charges from +2 to −2 were calculated, in a supercell of 60 atoms whose images lie 9.8 Å apart. There, at one mean-value k-point, away from Γ, VASP relaxed eleven defect structures with PBEsol, and then, with r²SCAN, the best at each charge that the defect held. A relaxation stops, often at its first step in the second functional, once it is predicted to gain under 4 meV more in the first or 8 meV in the second, and that gain is counted. One that runs out of steps may have up to 50 meV left. The size correction (after Kumagai and Oba) uses a static permittivity of 13 to 30 by axis. Of two sites it is on the one that is lowest at a charge of +2, by 0.16 eV in PBEsol. Its other charges were started only there, and on another site its levels may differ.", "The remaining notes are on the crystal's structure and ground state.", "In a wide-gap oxide of Ti, V, Nb, Ta, Mo or W, the gap in r²SCAN is typically 0 to 15% below the measured edge of absorption, by our tests."], "caution": "Some of these results are doubtful; see the notes after them.", "structure": {"cell": {"a": 7.084, "b": 10.985, "c": 5.093, "beta": 131.81}, "sites": [["Y", "4e", 0, 0.1285, 0.25], ["Nb", "4e", 0, 0.6081, 0.25], ["O", "8f", 0.1604, 0.2896, 0.6617], ["O", "8f", 0.2469, 0.4675, 0.2017]], "relaxed_in": "r²SCAN", "starting_structure": "a measured one from the Crystallography Open Database"}, "values": {"host_band_gap_eV": 5.24, "stable_charges": [2, 1, 0, -1], "transition_levels": [{"charges": "+2/+1", "above_valence_band_eV": 3.29, "below_conduction_band_eV": 1.95}, {"charges": "+1/0", "above_valence_band_eV": 3.89, "below_conduction_band_eV": 1.35}, {"charges": "0/-1", "above_valence_band_eV": 4.74, "below_conduction_band_eV": 0.5}]}, "ground_state": {"method": "r²SCAN", "program": "our DFT code", "energy_above_hull_meV_per_atom": 0, "magnetic_order": "none"}, "notes_on_the_results": {"notes": ["VASP then ran HSE06 on four of the defect's structures and on the perfect cell, with the atoms held. Those are the states that were stable in r²SCAN or might become so, and the hybrid hasn't tested any other charge. The valence-band top is the perfect cell's highest level, moved by r²SCAN's step from its k-point to the true top, and the gap of 5.2 eV is HSE06's by our DFT code.", "As the Fermi level rises through the gap, the defect's charge goes from +2 to +1, then 0, then −1. (+2/+1) lies 3.29 eV above the valence-band top and 1.95 eV below the conduction-band bottom. (+1/0) lies 3.89 eV above the valence-band top and 1.35 eV below the conduction-band bottom. (0/−1) lies 4.74 eV above the valence-band top and 0.50 eV below the conduction-band bottom.", "Counting from the valence-band top, the study from r²SCAN's energies, in the same gap, has (+2/+1) at 3.28 eV; (+1/0) at 3.85 eV; (0/−1) at 4.66 eV.", "At a charge of +2, its nearest Nb (at first 1.92 Å away) moves about 0.5 Å outwards, and its nearest Y (at first 2.33 Å away) moves about 0.2 Å outwards. At a charge of +1, with one unpaired electron and 76% of the atoms' spin on one Nb, its nearest Nb (at first 1.92 Å away) moves about 0.1 Å outwards, and its nearest Y (at first 2.33 Å away) moves about 0.15 Å outwards. At a charge of 0, its nearest Nb (at first 1.92 Å away) moves about 0.05 Å inwards, and its nearest Y (at first 2.33 Å away) moves about 0.05 Å outwards. At a charge of −1, with one unpaired electron and 74% of the atoms' spin on one Nb, its nearest Nb (at first 1.92 Å away) moves about 0.1 Å inwards, and its nearest Y (at first 2.33 Å away) moves by under 0.05 Å on average.", "In the study in r²SCAN, the last electron at a charge of −1 is bound hardly more deeply, if at all, than one that traps itself in the perfect crystal, which gains 0.65 eV with its self-interaction avoided. So it may belong or pass to the host, and that charge may not be stable. In such a compound of Nb, HSE06's gap may be too wide as well as too narrow, and the levels' depths err with it."]}, "run_times": {"this_property": ["Our DFT code, r²SCAN single point (12 atoms, 75 k-points): 4 s on 4 vCPUs (Intel Xeon).", "Our DFT code, HSE06 single point with band energies (12 atoms, 45 k-points, bands at 6 k-points): 35 s on 16 vCPUs (Intel Xeon).", "Our DFT code, r²SCAN single point with band energies (12 atoms, 128 k-points, bands at 4 k-points): 9 s on 4 vCPUs (Intel Xeon).", "Our DFT code, r²SCAN DFPT Γ-point phonons, permittivity and Born charges with their ground state (12 atoms, 75 k-points): 2.4 min on 16 vCPUs (Intel Xeon).", "pydefect, finite-size charge corrections, 16 runs: 2 to 3 s each on 4 vCPUs (AMD EPYC), summing to 33 s.", "Its runs, timed or not, include those on the perfect crystal, and the semilocal search for the defect's structures."]}}